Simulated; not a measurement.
{"formula": "Na2LaNpS4", "space_group": "P2/m", "property": "relaxed structure and formation energy", "method": {"name": "r²SCAN", "program": "dft", "known_error": "On compounds of Pa to Cm in our tests, with or without rVV10, it missed over 50 measured formation enthalpies by 0.07 to 0.08 eV per atom and 147 volumes by 2.2% on average."}, "notes": ["A learned potential took the relaxation's first steps, and DFT finished it. No distortion of lower symmetry was looked for, except any that an order of spins or orbitals brings, so the crystal may be unstable against one.", "In our tests the cohesive energies of Th to Cm missed by up to 1 eV per atom.", "A label such as Na1 counts that element's sites, in the structure's order.", "The formation energy is relative to bcc Na, double hcp La, α-Np and orthorhombic S₈.", "A partly filled 5f shell has several states in r²SCAN, and a calculation can end in one that is up to 0.1 eV per atom above the lowest, with another gap and another ranking of the magnetic orders.", "The moments on neptunium are the spins alone, without the orbital moment, which opposes the spin and is usually as large or larger. The real moments on neptunium, and their order, may be quite different, or they may vanish.", "Neptunium has no stable isotope, so this crystal is radioactive.", "r²SCAN can choose the wrong magnetic order, or give one to a crystal that really has none."], "values": {"formation_energy_eV_per_atom": -2.03, "cohesive_energy_eV_per_atom": 4.81, "band_gap_eV": 0.88, "gap_is_direct": false, "least_direct_gap_eV": 0.9, "density_g_per_cm3": 4.6, "volume_Å3_per_atom": 24.84, "magnetic_order": "antiferromagnetic", "kind_of_order_is_decided_in_this_method": true, "net_moment_μB_per_formula_unit": 0.0, "dimensions_of_bonding": 3, "is_polar": false, "nearest_neighbours_Å": {"Np–S": 2.83, "La–S": 2.88, "Na–S": 2.95}, "neighbours": {"Na1": "6 S (4 at 3.00 and 2 at 3.01 Å) [NaS₆ octahedron]", "Na2": "6 S at 2.95 Å [NaS₆ octahedron]", "La": "6 S (4 at 2.88 and 2 at 2.89 Å) [LaS₆ octahedron, angles 86 to 94°]", "Np": "6 S (2 at 2.83 and 4 at 2.84 Å) [NpS₆ octahedron, angles 86 to 94°]", "S1": "1 Np at 2.83 Å, 2 La at 2.88 Å and 3 Na (2 at 2.95 and 1 at 3.01 Å)", "S2": "2 Np at 2.84 Å, 1 La at 2.89 Å and 3 Na (1 at 2.95 and 2 at 3.00 Å)"}}, "structure": {"cell": {"a": 7.034, "b": 4.165, "c": 7.218, "beta": 109.99}, "sites": [["Na", "1a", 0, 0, 0], ["Na", "1f", 0, 0.5, 0.5], ["La", "1e", 0.5, 0.5, 0], ["Np", "1g", 0.5, 0, 0.5], ["S", "2m", 0.2641, 0, 0.7489], ["S", "2n", 0.2671, 0.5, 0.2611]], "relaxed_in": "r²SCAN", "before_relaxation": {"source": "a calculated one from the Alexandria database", "space_group": "P2/m", "cell": {"a": 7.085, "b": 4.132, "c": 7.174, "beta": 109.92}, "sites": [["Na", "1a", 0, 0, 0], ["Na", "1f", 0, 0.5, 0.5], ["La", "1e", 0.5, 0.5, 0], ["Np", "1g", 0.5, 0, 0.5], ["S", "2m", 0.2657, 0, 0.7467], ["S", "2n", 0.2724, 0.5, 0.2668]]}}, "notes_on_the_results": {"notes": ["Through its 6 S, Na1 shares edges with 6 Na, 4 La and 2 Np, and corners with 6 Np. Through its 6 S, Na2 shares edges with 6 Na, 2 La and 4 Np, and corners with 6 La. Through its 6 S, La shares edges with 6 Na, 2 La and 4 Np, and corners with 6 Na. Through its 6 S, Np shares edges with 6 Na, 4 La and 2 Np, and corners with 6 Na.", "No energy above the hull was calculated in this method.", "Its gap is called direct or indirect in the zone of the magnetic cell, which is twice as large as the crystal's primitive cell and folds its bands. r²SCAN puts the filled 5f levels of neptunium too high and the empty ones too low, so the real gap may be much wider than r²SCAN's.", "The gap can differ in other magnetic orders that lie close in energy.", "The f electrons can settle in several states here, and a plain start needn't reach the lowest. So after a first relaxation and search of the magnetic orders, the DFT code searched for it, on coarse settings and with no symmetry imposed. The r²SCAN structure and order were then found again, starting from that search's orbitals. A lower state may still exist, as in a larger cell. Each search of the orbitals was also tried with a negligible U, of 10⁻⁶ eV, which can change where it ends. The crystal isn't compared with competing phases, since their orbitals weren't searched in that way. The ground state wasn't run with spin–orbit coupling."]}, "run_times": {"relaxation_and_ground_state": ["The learned potential PET-OMat, first guess at the structure, which DFT may not use (8 atoms): 8 s on 4 vCPUs (AMD EPYC).", "r²SCAN single point, 23 runs (spin-polarised): from 23 s (8 atoms, 96 k-points, light settings) to 7.0 min (16 atoms, 120 k-points) on 4 vCPUs (Intel Xeon), summing to 41 min.", "r²SCAN single point, 12 runs (spin-polarised): from 11 s (16 atoms, 48 k-points, light settings) to 1.7 min (32 atoms, 28 k-points, light settings) on 16 vCPUs (Intel Xeon), summing to 6.4 min.", "r²SCAN relaxation (8 atoms, 96 k-points, spin-polarised, 6 steps): 73 s on 16 vCPUs (Intel Xeon).", "r²SCAN relaxation (8 atoms, 96 k-points, spin-polarised, 4 steps): 1.7 min on 4 vCPUs (Intel Xeon).", "r²SCAN search for the lowest filling of the orbitals, 6 runs (spin-polarised, light settings): from 13 s (8 atoms, 12 k-points) to 45 s (16 atoms, 6 k-points) on 4 vCPUs (Intel Xeon), summing to 3.1 min.", "r²SCAN single point with band energies, 2 runs (16 atoms, 120 k-points, spin-polarised): 4.4 min (bands at 110 k-points) and 4.7 min (bands at 10 k-points) on 4 vCPUs (Intel Xeon).", "Together these used 5.7 vCPU-hours."]}}